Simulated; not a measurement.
{"formula": "BaY2CuO5", "space_group": "Pnma", "property": "surface energy and band edges", "of": {"face": "(0 1 1)", "termination": "Cu, with 2 O at 0.51 Å beneath it as cut"}, "method": {"name": "r²SCAN on a slab, with HSE06 for the band edges that are marked so", "program": "dft", "known_error": "Magnets with a gap are untested, and on ten faces of other crystals ionisation energies were on average 0.8 eV too low in r²SCAN and 0.4 eV off in HSE06, and up to 1.7 and 1.1 too low."}, "notes": ["The slab was started in the crystal's magnetic order, and no other was tried at the face.", "The band edges are the crystal's own, and leave out the face's states in the gap.", "The moments are sizes, for each element's outermost atoms, however deep those lie. Each is within a sphere whose radius is about 0.4 of its atom's shortest bond, so a change in that bond at the face changes the value by that alone.", "The cut breaks 10.8 Ba–O (2.83 to 3.07 Å), 7.2 Cu–O (1.97 to 2.00 Å) and 7.2 Y–O (2.33 to 2.36 Å) bonds per nm², besides 3.6 Y–Cu (2.96 Å) contacts, for the two new faces together.", "The slab's atoms weren't shaken in DFT, so any distortion that orders the orbitals at the face may have been missed. In our tests with a U on six faces whose ions have a choice of orbitals, shaking lowered two surface energies, by 12 and 23%.", "The slab is bare and stoichiometric. A learned potential (PET-OMat) chose its cut and starting positions, from which r²SCAN relaxed it, with its middle held. A reconstruction may have been missed.", "The remaining notes are on the crystal's structure and ground state.", "r²SCAN can choose the wrong magnetic order, or give one to a crystal that really has none."], "caution": "The crystal's structure or ground state is in some doubt; see the notes after the results.", "structure": {"cell": {"a": 12.16, "b": 5.661, "c": 7.154}, "sites": [["Ba", "4c", 0.095, 0.25, 0.0687], ["Y", "4c", 0.2123, 0.25, 0.6146], ["Y", "4c", 0.4258, 0.25, 0.8962], ["Cu", "4c", 0.3394, 0.25, 0.2834], ["O", "4c", 0.3999, 0.25, 0.5816], ["O", "8d", 0.0677, 0.5073, 0.6646], ["O", "8d", 0.228, 0.005, 0.3549]], "relaxed_in": "r²SCAN", "starting_structure": "a measured one from the Crystallography Open Database", "slab": {"atoms": 216, "thickness_A": 26.6, "surface_cell": {"a": 9.12, "b": 12.16, "gamma": 90.0}}}, "values": {"surface_energy_J_per_m2": 1.07, "ionisation_energy_eV": 4.69, "electron_affinity_eV": 3.07, "ionisation_energy_hse06_eV": 5.66, "electron_affinity_hse06_eV": 1.89, "gap_at_face_eV": 0.53, "filled_surface_states_above_valence_top_eV": 0.18, "empty_surface_states_below_conduction_bottom_eV": 0.9, "tensile_surface_stress_averaged_over_directions_N_per_m": 0.9, "outer_atoms_move_out_from_slab_middle_A": {"Cu": -0.62}, "moment_within_spheres_of_topmost_atoms_μB": {"Cu": 0.5}, "their_moment_within_spheres_in_the_crystal_μB": {"Cu": 0.63}}, "ground_state": {"method": "r²SCAN", "program": "dft", "energy_above_hull_meV_per_atom": 0, "magnetic_order": "antiferromagnetic"}, "notes_on_the_results": {"notes": ["The remaining notes are on the crystal's structure and ground state.", "Without a U, the gap in r²SCAN of a compound with moments on an open d shell can be several times too narrow."]}, "run_times": {"this_property": ["The learned potential PET-OMat, first guess at the structure, which DFT may not use (72 atoms): 12 s on 4 vCPUs (AMD EPYC).", "The learned potential PET-OMat, screening and relaxations of candidate slabs, 5 runs: from 11 s (at most 96 atoms) to 8.4 min (at most 200 atoms, 6 faces) on 16 vCPUs, summing to 14 min.", "r²SCAN relaxation in a fixed cell, 8 runs (spin-polarised, cell with vacuum): from 52 s (72 atoms, 4 k-points, 5 steps) to 15 min (216 atoms, 4 k-points, 7 steps) on 16 vCPUs, summing to 59 min.", "r²SCAN single point, 16 runs (spin-polarised): from 24 s (72 atoms, 18 k-points) to 14 min (216 atoms, 12 k-points, cell with vacuum) on 16 vCPUs, summing to 66 min.", "r²SCAN single point with band energies, 5 runs (spin-polarised): from 31 s (72 atoms, 8 k-points, bands at 1 k-point) to 32 min (216 atoms, 9 k-points, bands at 12 k-points, cell with vacuum) on 16 vCPUs, summing to 70 min.", "HSE06 single point with band energies (72 atoms, 4 k-points, bands at 2 k-points, spin-polarised): 1.9 min on 32 vCPUs (AMD EPYC).", "HSE06 single point, 3 runs (spin-polarised, cell with vacuum): from 6.0 min (72 atoms, 4 k-points) to 16 min (144 atoms, 4 k-points) on 16 vCPUs, summing to 33 min.", "HSE06 single point (144 atoms, 4 k-points, spin-polarised, cell with vacuum): 16 min on 32 vCPUs (Intel Xeon).", "Together these used 74 vCPU-hours.", "These runs were for 4 cuts of its faces together."]}}